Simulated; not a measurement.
{"material": "amorphous Sb₄₀Se₃₃Te₂₇", "family": "selector and phase-change alloys", "design": {"base": "Te", "second": "Sb", "second_percent": 40, "third": "Se", "third_percent": 33, "fourth": null, "fourth_percent": 0}, "nominal_atomic_percent": {"Sb": 40.0, "Se": 33.0, "Te": 27.0}, "method": "One cell of this glass, which learned potentials quenched from the melt and DFT then relaxed. One cell's values scatter about the glass's. The melts were cooled under a load, which was chosen to bring six trial glasses near their measured densities. So fast a quench leaves more disorder than a real glass has, and the composition may really crystallise or unmix. VASP then calculated the cells in r²SCAN+rVV10 at one k-point, without spin. A cell counts as relaxed if no force is over 0.15 eV/Å. A learned potential proposes how the ions follow a strain or a field, and directions in which it slides are pinned. That can leave one cell's modulus a fifth too high. The moduli are Voigt's averages, an upper bound. Neighbours are counted within 0.4 Å of the sum of their covalent radii but not across four-membered rings, and their means are over the atoms. The mean bond length averages each kind of bond's median. The formation energy is from the elements' crystals and molecules, whose runs had their own cutoff and k-meshes, with no correction. The electrons' responses are plain r²SCAN's. The spectrum is of independent electrons on a finer mesh, with the empty bands raised by HSE06's shift. Tauc's line is fitted where α is 100,000 to 400,000 per cm. The index is at 1550 nm, from that spectrum alone. The index leaves out the defects' absorption, below the Tauc gap or under 0.25 eV in r²SCAN. A nearly gapless cell's index can be a fifth from the others'.", "check_against_measurements": {"summary": "Against measurements on chalcogenide films and glasses, this method's mean error, and its root-mean-square error in a change, were: density 3% low and 4% (32 cases, and 1 with no value); Young's modulus 14% low and 20% (32 cases); index 7% high and 11% (18 cases); dielectric constant κ 4% high and 24% (8 cases, and 2 with no value); Tauc gap 22% low and 29% (27 cases). Over amorphous materials of all sorts, they were 1% high and 2% for 50 bond lengths, and 1% high and 13% for 53 coordination numbers. Between like materials the Tauc gap did no better than predicting no change. There were too few cases to judge dielectric constant κ. No formation energy or thermal conductivity was compared.", "properties": {"density": {"bar": "met", "least_change_taken_as_resolved": "10%"}, "Young's modulus": {"bar": "missed, with an error in a change of 20%, against a bar of 13% and 44% for predicting no change", "least_change_taken_as_resolved": "22%"}, "refractive index": {"bar": "missed, with an error in a change of 11%, against a bar of 3.5% and 22% for predicting no change", "least_change_taken_as_resolved": "13%"}, "mean bond length": {"bar": "missed, with an error in a change of 2.7% among films, against a bar of 2% and 22% for predicting no change", "least_change_taken_as_resolved": "4%"}, "mean coordination number": {"bar": "missed, with an error in a change of 13% (15% among films), against a bar of 10% and 69% for predicting no change", "least_change_taken_as_resolved": "17%"}}, "failed": {"Tauc gap, between like materials": "an error in a change of 29%, against a bar of 9% and 24% for predicting no change"}}, "atoms_in_the_cell": {"Sb": 40, "Se": 33, "Te": 27}, "density_g_per_cm3": 5.526, "youngs_modulus_gpa": 19.674, "mean_coordination": 2.52, "mean_bond_length_angstrom": 2.736, "formation_energy_ev_per_atom": -0.102, "static_dielectric_constant": 31.896, "refractive_index": 3.876, "tauc_gap_ev": 0.998, "bulk_modulus_gpa": 17.477, "shear_modulus_gpa": 7.495, "electronic_dielectric_constant": 13.229, "hse06_gap_between_levels_at_gamma_ev": 1.01, "failures": [], "structure_from_the_learned_potential": {"cubic_cell_side_angstrom": 14.823, "positions_angstrom": {"Sb": [[11.81, 1.281, 13.734], [0.44, 4.764, 11.175], [10.439, 2.562, 10.486], [1.312, 9.499, 0.004], [9.612, 5.787, 2.681], [13.646, 8.073, 2.778], [4.494, 4.826, 0.619], [10.65, 0.798, 7.286], [8.124, 0.003, 1.376], [6.189, 12.639, 13.606], [9.642, 9.511, 4.336], [1.36, 7.589, 4.171], [7.272, 3.507, 5.985], [6.723, 9.754, 7.181], [5.26, 8.136, 9.299], [1.438, 8.639, 11.169], [7.421, 13.793, 6.241], [14.276, 11.975, 10.063], [8.378, 3.535, 14.671], [12.318, 12.25, 13.75], [9.596, 6.741, 11.366], [1.033, 13.142, 4.663], [4.059, 0.194, 3.584], [12.219, 6.72, 6.106], [12.35, 0.692, 3.732], [4.868, 9.19, 14.782], [0.239, 3.646, 5.051], [2.857, 10.903, 7.805], [4.435, 4.901, 11.412], [3.752, 1.003, 13.235], [0.088, 14.801, 7.72], [13.39, 4.156, 0.77], [11.095, 9.072, 8.497], [5.665, 7.39, 3.716], [9.808, 12.153, 10.692], [0.84, 0.389, 0.535], [3.512, 5.028, 6.228], [6.449, 1.46, 10.111], [8.722, 9.641, 13.213], [12.818, 7.821, 13.542]], "Se": [[0.207, 10.547, 12.705], [5.856, 3.4, 13.755], [0.198, 7.094, 14.683], [4.095, 8.54, 6.923], [3.688, 8.824, 2.266], [1.731, 14.224, 13.081], [13.133, 12.892, 7.871], [9.186, 7.317, 8.872], [3.868, 11.571, 14.051], [2.166, 2.825, 6.619], [2.737, 2.113, 0.74], [12.631, 13.875, 11.77], [8.711, 1.084, 13.802], [11.27, 2.709, 1.173], [12.893, 1.516, 6.159], [11.483, 10.106, 10.886], [0.006, 1.457, 3.269], [3.085, 14.225, 5.862], [6.383, 13.708, 3.85], [12.638, 9.063, 5.024], [9.32, 0.752, 5.107], [9.705, 12.421, 13.399], [13.917, 3.86, 9.151], [3.262, 6.034, 13.467], [10.109, 8.257, 2.061], [5.656, 14.441, 0.612], [1.487, 10.74, 5.457], [5.629, 12.011, 7.619], [11.631, 5.619, 14.268], [8.864, 0.469, 10.191], [14.279, 2.435, 13.739], [12.215, 14.222, 0.655], [7.649, 10.702, 11.098]], "Te": [[0.177, 6.417, 6.569], [13.789, 1.423, 9.94], [7.63, 2.554, 2.435], [9.538, 11.172, 7.458], [12.453, 12.682, 4.429], [5.165, 13.999, 11.032], [14.362, 10.667, 1.848], [8.355, 4.219, 11.385], [1.873, 13.376, 9.549], [5.036, 3.788, 4.189], [12.115, 4.961, 3.892], [13.385, 7.033, 10.882], [1.691, 5.007, 3.0], [3.943, 10.108, 10.771], [10.221, 11.925, 2.925], [2.487, 13.02, 2.22], [5.803, 1.088, 7.301], [8.347, 6.289, 5.158], [7.292, 10.527, 0.733], [6.711, 6.662, 1.162], [10.132, 3.527, 7.867], [0.4, 9.513, 8.684], [2.469, 6.088, 9.605], [7.055, 7.348, 12.457], [6.732, 10.025, 4.04], [2.839, 2.592, 10.953], [5.766, 4.83, 7.989]]}}, "structure_relaxed_by_dft": {"cubic_cell_side_angstrom": 14.861, "positions_angstrom": {"Sb": [[11.87, 1.206, 13.738], [0.438, 4.805, 11.287], [10.373, 2.575, 10.561], [1.278, 9.551, 0.021], [9.667, 5.783, 2.709], [13.603, 8.058, 2.788], [4.44, 5.03, 0.643], [10.685, 0.796, 7.373], [8.224, 14.835, 1.232], [6.212, 12.633, 13.644], [9.54, 9.556, 4.303], [1.265, 7.577, 4.248], [7.338, 3.468, 5.995], [6.653, 9.719, 7.319], [5.268, 8.162, 9.356], [1.546, 8.739, 11.249], [7.507, 13.745, 6.367], [14.368, 12.073, 10.109], [8.329, 3.592, 14.754], [12.278, 12.233, 13.84], [9.529, 6.77, 11.386], [1.031, 13.118, 4.746], [4.189, 14.844, 3.676], [12.165, 6.755, 6.13], [12.225, 0.691, 3.743], [4.939, 9.138, 14.711], [0.166, 3.591, 5.058], [2.884, 11.058, 7.779], [4.43, 4.953, 11.449], [3.774, 1.009, 13.35], [0.145, 0.017, 7.639], [13.466, 4.028, 0.76], [11.249, 9.136, 8.513], [5.702, 7.44, 3.666], [9.979, 12.313, 10.52], [0.867, 0.287, 0.586], [3.537, 4.951, 6.104], [6.363, 1.503, 10.105], [8.784, 9.792, 13.015], [12.856, 7.809, 13.626]], "Se": [[0.145, 10.577, 12.79], [5.756, 3.435, 13.936], [0.216, 7.128, 14.793], [4.129, 8.691, 6.919], [3.723, 8.634, 2.123], [1.784, 14.224, 13.167], [13.194, 13.003, 7.948], [9.339, 7.332, 8.876], [3.893, 11.521, 14.12], [2.124, 2.778, 6.607], [2.712, 2.048, 0.839], [12.847, 13.895, 11.95], [8.657, 1.177, 13.772], [11.269, 2.682, 1.125], [12.884, 1.484, 6.138], [11.633, 10.22, 10.86], [14.714, 1.578, 3.195], [3.192, 13.989, 5.94], [6.55, 13.643, 3.941], [12.598, 9.085, 5.004], [9.38, 0.689, 5.179], [9.724, 12.526, 13.29], [13.757, 3.942, 9.36], [3.217, 6.135, 13.455], [10.109, 8.26, 2.057], [5.698, 14.431, 0.657], [1.124, 10.725, 5.628], [5.813, 12.061, 7.918], [11.772, 5.522, 14.212], [8.791, 0.492, 10.228], [14.339, 2.317, 13.785], [12.193, 14.225, 0.685], [7.76, 10.961, 10.933]], "Te": [[0.1, 6.447, 6.613], [13.707, 1.439, 9.792], [7.772, 2.441, 2.454], [9.792, 11.297, 7.474], [12.46, 12.709, 4.369], [5.12, 14.084, 11.096], [14.356, 10.685, 1.903], [8.273, 4.243, 11.434], [1.879, 13.532, 9.55], [5.105, 3.631, 4.18], [12.16, 4.972, 3.933], [13.502, 7.165, 10.949], [1.754, 4.991, 3.12], [3.986, 10.296, 10.681], [10.153, 11.985, 2.952], [2.523, 12.912, 2.306], [5.823, 1.07, 7.295], [8.387, 6.323, 5.157], [7.385, 10.466, 0.587], [6.796, 6.637, 1.144], [10.174, 3.55, 7.921], [0.532, 9.588, 8.737], [2.448, 6.109, 9.682], [6.954, 7.563, 12.266], [6.683, 10.094, 3.861], [2.833, 2.637, 11.055], [5.816, 4.917, 7.889]]}}, "run_times": ["melt and quench on a learned NEP in LAMMPS, and an anneal on PET-MAD-S 1.6, 6 runs (100 atoms): 908 to 1,480 s each on 4 vCPUs (AMD EPYC).", "r²SCAN+rVV10 relaxation in VASP, 6 runs (100 atoms): 555 to 1,571 s each on 16 vCPUs (AMD EPYC, Intel Xeon).", "r²SCAN response to a field in VASP, 4 runs (100 atoms): 1,823 to 2,206 s each on 16 vCPUs (AMD EPYC, Intel Xeon).", "r²SCAN+rVV10 force constants in VASP, 4 runs (100 atoms): 585 to 752 s each on 16 vCPUs (Intel Xeon).", "r²SCAN+rVV10 elastic constants in VASP, 6 runs (100 atoms): 968 to 1,129 s each on 16 vCPUs (AMD EPYC, Intel Xeon).", "HSE06 levels in VASP, 4 runs (100 atoms): 148 to 245 s each on 16 vCPUs (AMD EPYC, Intel Xeon).", "r²SCAN optical spectrum in VASP, 4 runs (100 atoms): 597 to 732 s each on 16 vCPUs (AMD EPYC, Intel Xeon)."]}